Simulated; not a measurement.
{"formula": "Eu2(CO3)2(C2O4)·2H2O", "space_group": "Amm2", "property": "spontaneous polarisation and its reversal", "method": {"name": "r²SCAN, with a search for a non-polar structure from which the Berry phase could be followed, at 0 K", "program": "The DFT code, with our own scripts for that search", "known_error": "The error of these figures isn't known, since our tests against measurement counted no such run."}, "notes": ["References were sought only in the cell of the crystal's magnetic order. An antipolar order that needs a larger cell wasn't tried, and could lie far lower, even below the crystal.", "The remaining notes are on the crystal's structure and ground state.", "r²SCAN puts Eu's filled 4f levels too high, which narrows the gap of a compound of divalent Eu or closes it, and its volume can be 5% too small. It also binds trivalent Eu too weakly, by about 0.6 eV for each Eu atom beyond its usual error, in our test against measurement.", "Beside the open 4f shell of trivalent Ce, Eu or Yb, the gap in r²SCAN usually opens at the 4f levels, and was 4 to 8 times too narrow in our tests on five oxides.", "r²SCAN can choose the wrong magnetic order, or give one to a crystal that really has none."], "caution": "The crystal's structure or ground state is in some doubt; see the notes after the results.", "values": {"spontaneous_polarisation_μC_per_cm2": null, "switching_barrier_upper_bound_meV_per_atom": null, "polar_well_depth_upper_bound_meV_per_atom": null, "ideal_switching_field_upper_bound_MV_per_cm": null}, "structure": {"cell": {"a": 4.841, "b": 15.294, "c": 7.972}, "sites": [["Eu", "4d", 0, 0.2078, 0], ["H", "4d", 0, 0.0977, 0.4013], ["H", "4d", 0, 0.0975, 0.6038], ["C", "2a", 0, 0, 0.101], ["C", "2a", 0, 0, 0.9054], ["C", "4e", 0.5, 0.2289, 0.1906], ["O", "4d", 0, 0.0732, 0.1717], ["O", "4d", 0, 0.0731, 0.8341], ["O", "4d", 0, 0.1333, 0.5028], ["O", "4e", 0.5, 0.1872, 0.0493], ["O", "8f", 0.2665, 0.2492, 0.2525]], "relaxed_in": "r²SCAN", "starting_structure": "a measured one from the Crystallography Open Database"}, "ground_state": {"method": "r²SCAN", "program": "dft", "energy_above_hull_meV_per_atom": 15, "magnetic_order": "ferrimagnetic"}, "notes_on_the_results": {"notes": ["No polarisation or barrier is given. The reference is a non-polar structure halfway to the reversed crystal, but it came out with no gap, or one under 0.15 eV, which in a magnet may be a failing of the calculation. Each atom is taken straight to a nearby place of its kind in the reversed copy, so routes on which a group turns far, and most on which layers slide, aren't tried.", "Relaxed with its symmetry held, the reference has space group P2/m, and came out 146 meV per atom above the crystal.", "With its own axes and origin, it has a = 8.851 Å, b = 4.89 Å, c = 14.926 Å and beta = 93.49°, with Eu at 2m (0.2112, 0, 0.1144), Eu at 2m (0.2873, 0, 0.3882), H at 2m (0.056, 0, 0.7547), H at 2m (0.1492, 0, 0.8488), H at 2m (0.3471, 0, 0.638), H at 2m (0.433, 0, 0.7342), C at 1b (0, 0.5, 0), C at 1h (0.5, 0.5, 0.5), C at 2m (0.0518, 0, 0.5452), C at 2m (0.4478, 0, 0.9551), C at 2n (0.2487, 0.5, 0.2094), O at 2i (0, 0.2631, 0), O at 2l (0.5, 0.2619, 0.5), O at 2m (0.0127, 0, 0.3823), O at 2m (0.0482, 0, 0.8195), O at 2m (0.1925, 0, 0.5382), O at 2m (0.3069, 0, 0.963), O at 2m (0.4461, 0, 0.6705), O at 2m (0.4879, 0, 0.1171), O at 2n (0.2173, 0.5, 0.1219), O at 2n (0.2648, 0.5, 0.4092) and O at 4o (0.263, 0.2698, 0.2478).", "This reference did relax, but we give no depth for the polar well where a calculation on its route failed or is in doubt.", "The remaining notes are on the crystal's structure and ground state.", "Its Eu has a moment of about 6 μB, which marks it as trivalent, or nearly so. The real trivalent ion has no moment in its ground state, since its orbital moment, which is left out here, cancels its spin. r²SCAN also puts its one empty majority-spin 4f level at or just above the Fermi level, which closes any real gap or makes it far too narrow.", "Its opposed Eu moments are equal, as in an antiferromagnet, and it counts as ferrimagnetic only because the cell that was calculated lacks the symmetry that relates their sites in the structure that is given.", "In its magnetic order, a distortion shifts atoms by up to 0.10 Å, which is averaged out in the structure that is given."]}, "run_times": {"this_property": ["r²SCAN relaxation, 4 runs (44 atoms, spin-polarised): from 2.4 min (60 k-points, 2 steps) to 30 min (30 k-points, 25 steps) on 16 vCPUs (AMD EPYC), summing to 55 min.", "r²SCAN single point, 2 runs (44 atoms, 150 k-points, spin-polarised): 3.9 to 7.1 min each on 16 vCPUs (AMD EPYC).", "r²SCAN relaxation, unconverged (44 atoms, 30 k-points, spin-polarised, 30 steps): 37 min on 16 vCPUs (AMD EPYC).", "Together these used 27 vCPU-hours."]}}